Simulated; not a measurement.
{"formula": "Cu2ZnGeS4", "space_group": "I-4", "property": "the gap, split-off energies, and Rashba and valley splittings of an insulator", "method": {"name": "a study of the band edges with spin–orbit coupling, starting from the crystal as relaxed in r²SCAN", "program": "dft", "settings": {"functional": "r2SCAN"}, "run_in": "r²SCAN with spin–orbit coupling", "as_run": ["The DFT code calculated the crystal again in r²SCAN with spin–orbit coupling, self-consistently and with no atom moved."], "in_general": "The DFT code finds the band edges self-consistently with spin–orbit coupling, on the ground state's structure. A Rashba or other linear coefficient is half the slope at which the spins' branches part, from where time reversal joins them. In r²SCAN, split-off energies lie typically 5% under the measurements in Carrier and Wei (arXiv:cond-mat/0403409). One giant Rashba splitting matches Sakano's photoemission (arXiv:1205.3005). The gaps are too narrow. The DFT code gives the levels and spins. Our own scripts take their differences and slopes, and take the crystal field out of a split-off energy by Hopfield's model."}, "notes": ["The DFT code calculated the crystal again in r²SCAN with spin–orbit coupling, self-consistently and with no atom moved."], "structure": {"cell": {"a": 5.308, "c": 10.526}, "sites": [["Cu", "2a", 0, 0, 0], ["Cu", "2c", 0, 0.5, 0.25], ["Zn", "2b", 0, 0, 0.5], ["Ge", "2d", 0, 0.5, 0.75], ["S", "8g", 0.2423, 0.2501, 0.8729]], "relaxed_in": "r²SCAN", "starting_structure": "a calculated one from the Materials Cloud three-dimensional crystals database, as copied in the data set Massive Atomic Diversity"}, "values": {"band_gap_with_spin–orbit_coupling_in_r²SCAN_in_eV": 1.01, "split-off_energy_of_the_valence_edge_in_r²SCAN_in_eV": null, "spin_splitting_at_the_valence_edge_in_r²SCAN_in_meV": 0, "linear_coefficient_of_the_valence_edge's_spin_splitting_in_r²SCAN_in_eV_Å": 0.05, "share_of_Rashba's_pattern_in_the_valence_edge's_spins_in_r²SCAN_in_%": 0, "share_of_the_valence_edge's_spins_on_one_axis_in_r²SCAN_in_%": 50, "overall_share_of_the_valence_edge's_spins_on_one_axis_in_r²SCAN_in_%": 50, "split-off_energy_of_the_conduction_edge_in_r²SCAN_in_eV": null, "spin_splitting_at_the_conduction_edge_in_r²SCAN_in_meV": 0, "linear_coefficient_of_the_conduction_edge's_spin_splitting_in_r²SCAN_in_eV_Å": 0.03, "share_of_Rashba's_pattern_in_the_conduction_edge's_spins_in_r²SCAN_in_%": 0, "share_of_the_conduction_edge's_spins_on_one_axis_in_r²SCAN_in_%": null, "overall_share_of_the_conduction_edge's_spins_on_one_axis_in_r²SCAN_in_%": null, "valley_splitting_of_the_valence_edge_in_r²SCAN_in_meV": 0}, "notes_on_the_results": {"notes": ["Band gap with the coupling: 1.01 eV, direct, at Γ, against 1.02 eV without it.", "Without the coupling, the valence edge at Γ has three levels within 93 meV. With it, the second pair of levels there lies 89 meV lower than the first, and the third 114 meV lower. The closest fit to one threefold level has a split-off energy of 45 meV. That doesn't count as a value, since unrelated levels can fit so small an energy by chance.", "Without the coupling, the conduction edge isn't a threefold level that lies clear of the other bands, so it gets no split-off energy.", "Spins at the valence edge: the band's two branches lie within 1 meV of each other. Near Γ they part by 2αk, with a linear coefficient α of 0.05 eV Å across [0 0 1] and next to nothing along it. The spins turn the opposite way to k as k goes round the point, in Dresselhaus's pattern. Their component along any one axis makes up at most 50% of their squared length, with each direction of k weighted by its splitting squared. Rashba's pattern makes up 0% of the spins' squared length, with the same weights.", "Spins at the conduction edge: the band's two branches lie within 1 meV of each other. Near Γ they have no splitting that is linear in k, or one with a coefficient under 0.05 eV Å. The fit gives about 0.033, which is too small for this tool to resolve."]}, "run_times": {"this_calculation": ["r²SCAN+SOC single point with band energies (8 atoms, 75 k-points, with a search for the band edges over many further k-points): 31 s on 16 vCPUs (Intel Xeon)."]}}